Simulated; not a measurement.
{"formula": "FeGaRuO6", "space_group": "P-31c", "property": "plasma frequency and Fermi velocity", "method": {"name": "r²SCAN+U (U = 2.5 eV on Fe)", "program": "The DFT code and BoltzTraP2 26.3.1", "known_error": "In our tests on 28 metals, its plasma frequencies missed the measured ones by 13% in the median and were mostly too high, most of all in the magnets Fe and FeSn, at 1.7 and 2.6 times the measured."}, "notes": ["BoltzTraP2 interpolated the bands from 390 irreducible k-points. The sums over the Fermi surface are at 300 K, without spin–orbit coupling. The plasma frequency is Drude's, unscreened. All electrons are taken to have one mean free path λ, which isn't calculated. Correlations that make electrons heavier are left out.", "These figures depend on the U, and this method can leave a real Mott insulator metallic.", "These are the figures of the magnetic order that is given, and can change much with that order.", "The remaining notes are on the crystal's structure and ground state.", "r²SCAN+U can choose the wrong magnetic order, or give one to a crystal that really has none."], "caution": "Some of these results are doubtful; see the notes after them.", "values": {"plasma_frequency_eV": 1.44, "rms_fermi_velocity_1e5_m_per_s": 1.79, "resistivity_times_mean_free_path_1e-16_ohm_m2": 45.8, "lowest_plasma_frequency_eV": 1.44, "highest_plasma_frequency_eV": 1.45, "resistivity_times_mean_free_path_along_best_axis_1e-16_ohm_m2": 44.1, "resistivity_times_mean_free_path_along_worst_axis_1e-16_ohm_m2": 46.7, "spin_polarisation_of_current_percent": -100}, "structure": {"cell": {"a": 4.961, "c": 8.637}, "sites": [["Fe", "2b", 0, 0, 0], ["Ga", "2c", "1/3", "2/3", 0.25], ["Ru", "2d", "2/3", "1/3", 0.25], ["O", "12i", 0.0078, 0.3479, 0.6286]], "relaxed_in": "r²SCAN+U (U = 2.5 eV on Fe)", "starting_structure": "a calculated one from the Alexandria database"}, "ground_state": {"method": "r²SCAN+U", "program": "dft", "energy_above_hull_meV_per_atom": 100, "magnetic_order": "ferrimagnetic"}, "notes_on_the_results": {"notes": ["The plasma frequency is 1.45 eV in the ab plane and 1.44 along c, with a root mean square of 1.44.", "The resistivity times λ is 46.7 × 10⁻¹⁶ Ω m² in the ab plane and 44.1 along c, with a harmonic mean of 45.8.", "The mean plasma frequency is 0.00 eV for the majority spin and 1.44 eV for the minority spin, which add in squares. In these sums the two spins have 0.00 and 0.26 states per eV and atom. With one relaxation time, the current's spin polarisation is 100%, in favour of the minority spin.", "In this method it has few carriers, whose number rests on a slight overlap of the bands, so these figures are only rough.", "The remaining notes are on the crystal's structure and ground state.", "The Ru ions lie on a symmetry axis and, by a rough count from the net moment, may have their d level partly filled. Uniform strains that split it led to no clearly lower state, but no run started from a Jahn–Teller distortion that alternates from ion to ion. So r²SCAN+U could have missed a gap that needs such a distortion, or an order of the orbitals or charges.", "The crystal comes out as a metal with its U, which suits insulators: a U favours moments, and an order of charges or orbitals that would open a gap can be missed.", "The ground state leaves out spin–orbit coupling, which is strong on Ru, and can change or remove the moments, and with them the order and any gap."]}, "run_times": {"this_property": ["r²SCAN+U single point with band energies, 5 runs (18 atoms, 600 k-points, spin-polarised): from 26 s (bands at 140 k-points) to 50 s (bands at 320 k-points) on 16 vCPUs (AMD EPYC), summing to 3.4 min.", "BoltzTraP2, band interpolation and Boltzmann transport, 3 runs (18 atoms, 7 bands): from 3 s (140 irreducible k-points) to 4 s (390 irreducible k-points) on 4 vCPUs (Intel Xeon), summing to 11 s.", "Together these used 54 vCPU-minutes."]}}